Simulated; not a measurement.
{"series": "Ions by the loss of Me from GeMeₙF, in the gas", "what_changes": "the number of Me ligands, n", "about": "These values are gathered from the members' own records, and the series may have further members that aren't given here. A pair of members is compared in the methods that have both. The methods disagree on it if two put it in opposite orders, each by more than any stated margin, and it's otherwise too close to tell if one is within that margin. Signs are counted likewise. A percentage is null where the mean size is within the margin. Agreement between methods doesn't show that they're right.", "quantities": [{"quantity": "the threshold at 0 K of dissociative attachment, with the electron on what is lost, in eV", "methods_and_checks": ["A threshold is the least energy that an electron has to bring for the parts at rest, with no barrier or resonance calculated, and a negative one means that the step gives out energy. Single points in PySCF, in a triple-zeta basis with diffuse functions (quadruple zeta for CCSD(T)), on ωB97X-D3(BJ) structures, with a shared spin–orbit shift and, unless the value is vertical, zero-point energy. A member may never have been made. Each ion has the lowest form that any start reached. Other isomers weren't searched for, and may lie lower. Thresholds of attachment aren't checked against measurements."], "members": [{"member": "e⁻ + GeMeF → GeF + CH3⁻", "ωB97M-V": 2.73, "PBE0-D3(BJ)": 2.8, "r²SCAN-D4": 2.74, "B2GP-PLYP-D3(BJ)": 2.78, "CCSD(T)": 2.73}, {"member": "e⁻ + GeMe2F → GeMeF + CH3⁻", "ωB97M-V": 1.53, "PBE0-D3(BJ)": 1.78, "r²SCAN-D4": 1.77, "B2GP-PLYP-D3(BJ)": 1.68, "CCSD(T)": 1.57}, {"member": "e⁻ + GeMe3F → GeMe2F + CH3⁻", "ωB97M-V": 3.41, "PBE0-D3(BJ)": 3.45, "r²SCAN-D4": 3.33, "B2GP-PLYP-D3(BJ)": 3.48, "CCSD(T)": 3.48}], "agreement": {"margin": 0.05, "all methods": {"on_each_member's_sign": {"agree": 3, "disagree": 0}, "on_each_pair's_order": {"agree": 3, "disagree": 0}}, "PBE0-D3(BJ) against ωB97M-V": {"on_each_member's_sign": {"agree": 3, "disagree": 0}, "on_each_pair's_order": {"agree": 3, "disagree": 0}, "mean_difference": 0.12, "mean_absolute_difference_as_percent_of_the_mean_size": 4.7, "mean_absolute_difference_in_changes_between_members_as_percent_of_their_mean_size": 11.2}, "r²SCAN-D4 against ωB97M-V": {"on_each_member's_sign": {"agree": 3, "disagree": 0}, "on_each_pair's_order": {"agree": 3, "disagree": 0}, "mean_difference": 0.0567, "mean_absolute_difference_as_percent_of_the_mean_size": 4.3, "mean_absolute_difference_in_changes_between_members_as_percent_of_their_mean_size": 17.0}, "B2GP-PLYP-D3(BJ) against ωB97M-V": {"on_each_member's_sign": {"agree": 3, "disagree": 0}, "on_each_pair's_order": {"agree": 3, "disagree": 0}, "mean_difference": 0.09, "mean_absolute_difference_as_percent_of_the_mean_size": 3.5, "mean_absolute_difference_in_changes_between_members_as_percent_of_their_mean_size": 5.3}, "CCSD(T) against ωB97M-V": {"on_each_member's_sign": {"agree": 3, "disagree": 0}, "on_each_pair's_order": {"agree": 3, "disagree": 0}, "mean_difference": 0.0367, "mean_absolute_difference_as_percent_of_the_mean_size": 1.4, "mean_absolute_difference_in_changes_between_members_as_percent_of_their_mean_size": 3.7}}}, {"quantity": "the threshold at 0 K of dissociative ionisation, in eV", "methods_and_checks": ["A threshold is the least energy that an electron has to bring for the parts at rest, with no barrier or resonance calculated, and a negative one means that the step gives out energy. Single points in PySCF, in a triple-zeta basis with diffuse functions (quadruple zeta for CCSD(T)), on ωB97X-D3(BJ) structures, with a shared spin–orbit shift and, unless the value is vertical, zero-point energy. A member may never have been made. Each ion has the lowest form that any start reached. Other isomers weren't searched for, and may lie lower. The check that follows covers only the members that are marked as within it. On 16 measured thresholds of dissociative ionisation (of halomethanes, three hydrides and three carbonyls), ωB97M-V is off by a mean of 0.25 eV (2.1%), which passes the limit of 3% that was set beforehand, as do its trends."], "members": [{"member": "e⁻ + GeMeF → GeF⁺ + CH3 + 2 e⁻", "ωB97M-V": 10.21, "PBE0-D3(BJ)": 10.29, "r²SCAN-D4": 10.24, "B2GP-PLYP-D3(BJ)": 10.21, "CCSD(T)": 10.28}, {"member": "e⁻ + GeMe2F → GeMeF⁺ + CH3 + 2 e⁻", "ωB97M-V": 10.6, "PBE0-D3(BJ)": 10.63, "r²SCAN-D4": 10.52, "B2GP-PLYP-D3(BJ)": 10.61, "CCSD(T)": 10.73}, {"member": "e⁻ + GeMe3F → GeMe2F⁺ + CH3 + 2 e⁻", "ωB97M-V": 10.46, "PBE0-D3(BJ)": 10.4, "r²SCAN-D4": 10.3, "B2GP-PLYP-D3(BJ)": 10.43, "CCSD(T)": 10.58}], "agreement": {"margin": 0.05, "all methods": {"on_each_member's_sign": {"agree": 3, "disagree": 0}, "on_each_pair's_order": {"agree": 3, "disagree": 0}}, "PBE0-D3(BJ) against ωB97M-V": {"on_each_member's_sign": {"agree": 3, "disagree": 0}, "on_each_pair's_order": {"agree": 3, "disagree": 0}, "mean_difference": 0.0167, "mean_absolute_difference_as_percent_of_the_mean_size": 0.5, "mean_absolute_difference_in_changes_between_members_as_percent_of_their_mean_size": 35.9}, "r²SCAN-D4 against ωB97M-V": {"on_each_member's_sign": {"agree": 3, "disagree": 0}, "on_each_pair's_order": {"agree": 3, "disagree": 0}, "mean_difference": -0.07, "mean_absolute_difference_as_percent_of_the_mean_size": 0.9, "mean_absolute_difference_in_changes_between_members_as_percent_of_their_mean_size": 48.7}, "B2GP-PLYP-D3(BJ) against ωB97M-V": {"on_each_member's_sign": {"agree": 3, "disagree": 0}, "on_each_pair's_order": {"agree": 3, "disagree": 0}, "mean_difference": -0.00667, "mean_absolute_difference_as_percent_of_the_mean_size": 0.1, "mean_absolute_difference_in_changes_between_members_as_percent_of_their_mean_size": 10.3}, "CCSD(T) against ωB97M-V": {"on_each_member's_sign": {"agree": 3, "disagree": 0}, "on_each_pair's_order": {"agree": 3, "disagree": 0}, "mean_difference": 0.107, "mean_absolute_difference_as_percent_of_the_mean_size": 1.0, "mean_absolute_difference_in_changes_between_members_as_percent_of_their_mean_size": 15.4}}}, {"quantity": "the threshold at 0 K of dissociative attachment, with the electron on what remains, in eV", "methods_and_checks": ["A threshold is the least energy that an electron has to bring for the parts at rest, with no barrier or resonance calculated, and a negative one means that the step gives out energy. Single points in PySCF, in a triple-zeta basis with diffuse functions (quadruple zeta for CCSD(T)), on ωB97X-D3(BJ) structures, with a shared spin–orbit shift and, unless the value is vertical, zero-point energy. A member may never have been made. Each ion has the lowest form that any start reached. Other isomers weren't searched for, and may lie lower. Thresholds of attachment aren't checked against measurements."], "members": [{"member": "e⁻ + GeMeF → GeF⁻ + CH3", "ωB97M-V": 1.88, "PBE0-D3(BJ)": 1.69, "r²SCAN-D4": 1.48, "B2GP-PLYP-D3(BJ)": 1.81, "CCSD(T)": 1.82}, {"member": "e⁻ + GeMe2F → GeMeF⁻ + CH3", "ωB97M-V": 1.0, "PBE0-D3(BJ)": 1.01, "r²SCAN-D4": 0.87, "B2GP-PLYP-D3(BJ)": 1.02, "CCSD(T)": 1.0}, {"member": "e⁻ + GeMe3F → GeMe2F⁻ + CH3", "ωB97M-V": 1.7, "PBE0-D3(BJ)": 1.74, "r²SCAN-D4": 1.56, "B2GP-PLYP-D3(BJ)": 1.74, "CCSD(T)": 1.75}], "agreement": {"margin": 0.05, "all methods": {"on_each_member's_sign": {"agree": 3, "disagree": 0}, "on_each_pair's_order": {"agree": 2, "disagree": 1}}, "PBE0-D3(BJ) against ωB97M-V": {"on_each_member's_sign": {"agree": 3, "disagree": 0}, "on_each_pair's_order": {"agree": 2, "disagree": 0, "too_close_to_tell": 1}, "mean_difference": -0.0467, "mean_absolute_difference_as_percent_of_the_mean_size": 5.2, "mean_absolute_difference_in_changes_between_members_as_percent_of_their_mean_size": 26.1}, "r²SCAN-D4 against ωB97M-V": {"on_each_member's_sign": {"agree": 3, "disagree": 0}, "on_each_pair's_order": {"agree": 2, "disagree": 1}, "mean_difference": -0.223, "mean_absolute_difference_as_percent_of_the_mean_size": 14.6, "mean_absolute_difference_in_changes_between_members_as_percent_of_their_mean_size": 30.7}, "B2GP-PLYP-D3(BJ) against ωB97M-V": {"on_each_member's_sign": {"agree": 3, "disagree": 0}, "on_each_pair's_order": {"agree": 3, "disagree": 0}, "mean_difference": -0.00333, "mean_absolute_difference_as_percent_of_the_mean_size": 2.8, "mean_absolute_difference_in_changes_between_members_as_percent_of_their_mean_size": 12.5}, "CCSD(T) against ωB97M-V": {"on_each_member's_sign": {"agree": 3, "disagree": 0}, "on_each_pair's_order": {"agree": 3, "disagree": 0}, "mean_difference": -0.00333, "mean_absolute_difference_as_percent_of_the_mean_size": 2.4, "mean_absolute_difference_in_changes_between_members_as_percent_of_their_mean_size": 12.5}}}]}